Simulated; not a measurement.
{"formula": "ScAg3Zn2", "space_group": "P6_3/mmc", "property": "electric field gradients and quadrupole couplings", "method": {"name": "r²SCAN", "program": "dft", "known_error": "In our tests on 74 crystals, 83 quadrupole couplings of various elements lay typically 10% from the measured ones, and within 25% four times in five, though small ones can be far off."}, "notes": ["The gradients are for atoms at rest. Vzz is the tensor's principal value of largest size. A coupling is the size of eQVzz/h, for the isotope's tabulated quadrupole moment Q (Stone, IAEA, INDC(NDS)-0833, 2021). A site's number counts its element's sites in the structure's order."], "caution": "Some of these results are doubtful; see the notes after them.", "structure": {"cell": {"a": 4.514, "c": 11.674}, "sites": [["Sc", "2b", 0, 0, 0.25], ["Ag", "2a", 0, 0, 0], ["Ag", "4f", "1/3", "2/3", 0.1136], ["Zn", "4f", "1/3", "2/3", 0.626]], "relaxed_in": "r²SCAN", "starting_structure": "a calculated one from the Alexandria database"}, "values": {"sites": {"Sc": {"Vzz_1e21_V_per_m2": -2.05, "asymmetry": 0.0, "Vzz_axis": "along c (towards a neighbouring Ag)", "isotope": "45Sc", "quadrupole_coupling_size_MHz": 10.9, "highest_NQR_line_MHz": 2.34}, "Ag1": {"Vzz_1e21_V_per_m2": 3.14, "asymmetry": 0.0}, "Ag2": {"Vzz_1e21_V_per_m2": 6.11, "asymmetry": 0.0}, "Zn": {"Vzz_1e21_V_per_m2": 3.83, "asymmetry": 0.0, "isotope": "67Zn", "quadrupole_coupling_size_MHz": 11.3, "highest_NQR_line_MHz": 3.39}}}, "ground_state": {"method": "r²SCAN", "program": "dft", "energy_above_hull_meV_per_atom": 64, "magnetic_order": "none"}, "notes_on_the_results": {"notes": ["At Ag1, Ag2 and Zn, a coarser mesh of k-points may change the gradient by up to a quarter, or by 0.04 × 10²¹ V/m² where it is small."]}, "run_times": {"this_property": ["r²SCAN single point with electric field gradients (12 atoms, 1,176 k-points): 10 s on 16 vCPUs (Intel Xeon).", "r²SCAN single point with electric field gradients (12 atoms, 605 k-points): 12 s on 4 vCPUs (AMD EPYC).", "Together these used 3.5 vCPU-minutes."]}}